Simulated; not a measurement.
{"formula": "LaCuGeF", "space_group": "P4/nmm", "property": "electric field gradients and quadrupole couplings", "method": {"name": "r²SCAN", "program": "dft", "known_error": "In our tests on 74 crystals, 83 quadrupole couplings of various elements lay typically 10% from the measured ones, and within 25% four times in five, though small ones can be far off."}, "notes": ["The gradients are for atoms at rest. Vzz is the tensor's principal value of largest size. A coupling is the size of eQVzz/h, for the isotope's tabulated quadrupole moment Q (Stone, IAEA, INDC(NDS)-0833, 2021)."], "caution": "Some of these results are doubtful; see the notes after them.", "structure": {"origin_choice": 2, "cell": {"a": 4.139, "c": 8.256}, "sites": [["La", "2c", 0.25, 0.25, 0.3101], ["Cu", "2a", 0.75, 0.25, 0], ["Ge", "2c", 0.25, 0.25, 0.8481], ["F", "2b", 0.75, 0.25, 0.5]], "relaxed_in": "r²SCAN", "starting_structure": "a calculated one from the Alexandria database"}, "values": {"sites": {"La": {"Vzz_1e21_V_per_m2": 2.53, "asymmetry": 0.0, "isotope": "139La", "quadrupole_coupling_size_MHz": 12.6, "highest_NQR_line_MHz": 2.7}, "Cu": {"Vzz_1e21_V_per_m2": 0.28, "asymmetry": 0.0, "Vzz_axis": "along c", "isotope": "63Cu", "quadrupole_coupling_size_MHz": 1.5, "highest_NQR_line_MHz": 0.752}, "Ge": {"Vzz_1e21_V_per_m2": 4.1, "asymmetry": 0.0, "isotope": "73Ge", "quadrupole_coupling_size_MHz": 19.4, "highest_NQR_line_MHz": 3.24}, "F": {"Vzz_1e21_V_per_m2": 0.72, "asymmetry": 0.0}}}, "ground_state": {"method": "r²SCAN", "program": "dft", "energy_above_hull_meV_per_atom": 61, "magnetic_order": "none"}, "notes_on_the_results": {"notes": ["At Cu, a coarser mesh of k-points changes the gradient by 20%.", "By Löwdin's projections, Cu's d orbitals hold 9.68 electrons, and dxy + dx²−y² − (dxz + dyz)/2 − dz² is 0.00, with z along the axis of Vzz. These counts move charge from anions to cations, so they compare only between sites with like neighbours, and to about 0.03 electron. A positive imbalance makes Vzz more positive, but uneven p orbitals, which aren't counted, often outweigh it.", "At La, Ge and F, a coarser mesh of k-points may change the gradient by up to a quarter, or by 0.04 × 10²¹ V/m² where it is small."]}, "run_times": {"this_property": ["r²SCAN single point with electric field gradients (8 atoms, 2,744 k-points): 23 s on 16 vCPUs (Intel Xeon).", "r²SCAN single point with electric field gradients (8 atoms, 1,280 k-points): 47 s on 4 vCPUs (Intel Xeon).", "r²SCAN single point (8 atoms, 576 k-points): 38 s on 4 vCPUs (Intel Xeon).", "Together these used 12 vCPU-minutes."]}}